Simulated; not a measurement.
{"formula": "ZnPdF6", "space_group": "R-3", "property": "Seebeck coefficient against doping and temperature", "of": {"carriers": "electrons"}, "method": {"name": "Boltzmann equation at a constant relaxation time, on r²SCAN's bands with spin–orbit coupling", "program": "The DFT code and BoltzTraP2 26.3.1"}, "notes": ["BoltzTraP2 interpolated the bands from 216 k-points that symmetry leaves distinct, and misses further points near the edges by about 1 meV.", "Each mass is that of one parabolic band with as many electrons and the same conductivity or Seebeck coefficient.", "The values without an axis are for grains of all orientations side by side.", "While one sign of carrier conducts, the coefficient depends on how the relaxation time changes with energy, and not on its length. The second set of values has scattering in proportion to the density of states, which in doped crystals missed measurements by more, nearly always falling short, and sometimes had the wrong sign.", "Doping only moves the Fermi level in the static crystal's bands, which is crude at 10²¹ per cm³. Phonon drag and polarons are left out, and whether the crystal can be so doped or so heated isn't calculated.", "The remaining notes are on the crystal's structure and ground state.", "In our tests on compounds of Rh, Ir, Pd, Pt or Au with oxygen or a halogen, the gap in r²SCAN was typically 30 to 50% narrower than HSE06's, which may itself be too wide."], "caution": "Some of these results are doubtful; see the notes after them.", "values": {"net_doping_per_cm3": [1e+18, 1e+19, 1e+20, 1e+21], "seebeck_coefficient_microvolt_per_K": {"300 K": [-763, -565, -367, -175], "600 K": [-828, -630, -432, -234], "900 K": [-862, -663, -465, -267]}, "seebeck_coefficient_with_scattering_by_density_of_states_microvolt_per_K": {"300 K": [-723, -524, -327, -138], "600 K": [-795, -597, -399, -204], "900 K": [-838, -640, -442, -245]}, "seebeck_coefficient_by_axis_microvolt_per_K": {"a": {"300 K": [-765, -567, -369, -176], "600 K": [-826, -628, -430, -232], "900 K": [-858, -660, -462, -263]}, "c": {"300 K": [-761, -563, -365, -174], "600 K": [-830, -632, -434, -237], "900 K": [-865, -666, -468, -270]}}, "conductivity_over_relaxation_time_1e18_per_ohm_m_s": {"300 K": [0.008, 0.08, 0.8, 7.9], "600 K": [0.0067, 0.067, 0.67, 6.4], "900 K": [0.0055, 0.055, 0.55, 5.3]}, "conductivity_over_relaxation_time_by_axis_1e18_per_ohm_m_s": {"a": {"300 K": [0.0058, 0.058, 0.58, 5.8], "600 K": [0.0049, 0.049, 0.49, 4.7], "900 K": [0.0039, 0.039, 0.39, 3.8]}, "c": {"300 K": [0.012, 0.12, 1.2, 12], "600 K": [0.01, 0.1, 1.0, 9.9], "900 K": [0.0085, 0.085, 0.85, 8.3]}}, "fermi_level_above_the_conduction_band_bottom_eV": {"300 K": [-0.17, -0.11, -0.05, 0.02], "600 K": [-0.39, -0.27, -0.15, -0.02], "900 K": [-0.63, -0.45, -0.27, -0.09]}, "conductivity_mass_in_electron_masses": {"300 K": [3.5, 3.5, 3.5, 3.6], "600 K": [4.2, 4.2, 4.2, 4.4], "900 K": [5.1, 5.1, 5.2, 5.3]}, "seebeck_mass_in_electron_masses": {"300 K": [8.1, 8.1, 8.0, 7.7], "600 K": [6.7, 6.7, 6.7, 6.4], "900 K": [5.8, 5.8, 5.7, 5.6]}, "highest_power_factor_over_relaxation_time_1e10_W_per_m_K2_s": {"300 K": 24, "600 K": 35, "900 K": 37}, "doping_at_that_power_factor_per_cm3": {"300 K": 1e+21, "600 K": 1e+21, "900 K": 1e+21}, "seebeck_coefficient_at_that_power_factor_microvolt_per_K": {"300 K": -175, "600 K": -234, "900 K": -267}, "gap_of_these_bands_eV": 2.15}, "structure": {"cell": {"a": 4.954, "c": 13.646}, "sites": [["Zn", "3a", 0, 0, 0], ["Pd", "3b", 0, 0, 0.5], ["F", "18f", 0.0102, 0.3594, 0.2485]], "relaxed_in": "r²SCAN", "starting_structure": "a measured one from the Crystallography Open Database"}, "ground_state": {"method": "r²SCAN", "program": "dft", "energy_above_hull_meV_per_atom": 0, "magnetic_order": "none"}, "notes_on_the_results": {"notes": ["The bands have a gap of 2.15 eV, against a gap of 2.16 eV without spin–orbit coupling.", "Within 0.3 eV of their bottom, the conduction bands have minima at the zone-boundary point k = (0, 0.5, 1) (3 valleys) and at the zone-boundary point k = (0, 0, 1.5) (one valley, 0.23 eV higher). Here k is in the reciprocal axes of the conventional cell. Valleys with a barrier of under 15 meV between them count as one.", "The highest power factor is sought among the dopings of 10¹⁷ to 10²¹ per cm³ that give the coefficient the carriers' own sign, and leave the Fermi level within 0.5 eV of the gap. At 300, 600 and 900 K it is still rising at one of those limits."], "on_the_method": {"known_error": "In our only tests with gaps over 1 eV in r²SCAN, on three oxides and TiCoSb, whose gaps reach 2.2 eV, it fell short of all 14 measured coefficients, typically by a third."}}, "run_times": {"this_property": ["r²SCAN+SOC single point with band energies, 2 runs (8 atoms, 100 k-points): 10 s (bands at 74 k-points) and 13 s (bands at 166 k-points) on 16 vCPUs (AMD EPYC).", "BoltzTraP2, band interpolation and Boltzmann transport (8 atoms, 7 bands, 216 irreducible k-points): 6 s on 4 vCPUs (Intel Xeon).", "BoltzTraP2, band interpolation and search for valleys (8 atoms, 7 bands, 216 irreducible k-points): 3 s on 4 vCPUs (Intel Xeon).", "Together these used 6.7 vCPU-minutes."]}}